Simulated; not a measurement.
{"step": "the O vacancy + H₂ → 2 H on its cations", "site": "a vacancy of O", "place": "1.5 Å into the amorphous SiO₂ from interface 1, amorphous HfO₂ under amorphous SiO₂", "stack": "amorphous HfO₂ on amorphous SiO₂", "series": ["the reactions of one O vacancy (at O44, a vacancy of O) in a stack of amorphous HfO₂ on amorphous SiO₂, by the reagent", "the step the O vacancy + H₂ → 2 H on its cations, at the O vacancy of amorphous SiO₂ in a stack of amorphous HfO₂ on amorphous SiO₂, by its depth at interface 1, amorphous HfO₂ under amorphous SiO₂"], "model": "The clean cell has 225 atoms and is 11.0 × 11.0 Å in the plane. It repeats 12 Å of amorphous HfO₂ and 12 Å of amorphous SiO₂, with no vacuum. The periodic stack has 12 Å of amorphous HfO₂ and 12 Å of amorphous SiO₂, with two abrupt interfaces and no hydrogen. Both glasses were melted and quenched together, with walls to keep their cations from mixing, on the learned potential NEP89, and then annealed on the learned potential PET-MAD, while a restraint kept the layers from polarising along the normal. This one was chosen from 12 that r²SCAN relaxed, by their energies, gaps, built-in fields and odd coordinations. r²SCAN aged it by keeping whichever of 441 local disturbances lowered it, and relaxed its atoms and its period at a fixed area. It is one model of many possible local structures.", "method": "Plane-wave PAW DFT in our DFT code, with waves that fade out about a cutoff of 510 eV and end at 561, the one k-point (¼, ¼, ¼) and 0.01 eV of Gaussian smearing. A model of springs sketched routes for this step, with its possible partners and the sides from which they meet. PET-MAD and another learned potential followed those, and proposed 2 routes. The meta-GGA r²SCAN took a single point at each one's top, and relaxed the ends of each, with all atoms free in a fixed lattice. It ran a climbing-image nudged elastic band of five inner images on 1 of them. The screened hybrid HSE06 then relaxed that route's ends and band again. The values in the double range-separated hybrid HISS are single points on HSE06's structures. The values in r²SCAN+rVV10 and the GGA RPBE are single points on r²SCAN's structures. The periodic images of each stage's fitted dipole are removed by this study's own model of layered dielectrics. Every functional's start, top and end were solved with a search for lower electronic states. This is one step at one site of one model, and another mechanism can be lower. The energies have no vibrations, tunnelling or temperature.", "known_errors": "Against 10 measured activation energies of H₂'s reaction with dangling bonds and of the H's loss, with zero-point terms, HSE06 was 0.35 eV off on average (16% of their size). That missed our marks, but beat predicting no change between like cases. The others' mean misses were: HISS 0.36 eV (17%), r²SCAN 0.39 eV (18%). At the Si and Ge of a channel, its barriers counted from H₂ in the gas were on average 0.33 eV too low (21%), and its energies to free an H atom 0.48 eV too high (18%). Some of the measured barriers count from H₂ dissolved in the oxide, which could move that first error by 0.1 eV (6%) either way. Those are all in Si, SiGe, SiC or SiO₂, and no other material's, passivant's or step's energy was checked. In 162 cases drawn at random, a wider search from another seed found a top over 0.1 eV lower in r²SCAN for 11, by up to 1.05 eV (65% of its barrier). In 124 cases, VASP's r²SCAN barrier on the same structures differed by 0.01 eV on average (0.9%). A site alone was relaxed once from the clean stack's structure, with no search for lower forms. ", "notes": ["In HSE06 and r²SCAN the start's H₂ is stretched, so it is bound to the site and not free.", "The two paths differ in whether Hf40–O207 changes, so some of the functionals' spread may come from that."], "conventions": "The reaction energy is the end's less the start's. Each is this route's own local minimum, with the reactants or the products side by side, and their lowest form can lie well under it. Atoms keep their numbers in the clean stack, but for added ones and the site's own H, which follow those, and z runs across the layers. Each near atom is given in one periodic image, so a bond may cross the cell's edge. An IAO charge is an atom's charge in our DFT code's intrinsic atomic orbitals.", "bonds_in_HSE06": {"broken": ["Hf10–O220", "Hf40–O207", "H226–H227"], "formed": ["Hf10–H227", "Si154–H226"]}, "barrier_eV": {"HSE06": 0.15, "HISS": 0.17, "r²SCAN": 0.12, "r²SCAN+rVV10": 0.13, "RPBE": 0.2}, "reverse_barrier_eV": {"HSE06": 0.81, "HISS": 0.93, "r²SCAN": 0.83, "r²SCAN+rVV10": 0.81, "RPBE": 0.77}, "reaction_energy_eV": {"HSE06": -0.66, "HISS": -0.76, "r²SCAN": -0.7, "r²SCAN+rVV10": -0.68, "RPBE": -0.58}, "eV over the neutral site alone and H₂ in the gas": {"start": {"HSE06": 0.1, "HISS": 0.06, "r²SCAN": 0.03, "r²SCAN+rVV10": -0.07, "RPBE": 0.52}, "top": {"HSE06": 0.25, "HISS": 0.23, "r²SCAN": 0.16, "r²SCAN+rVV10": 0.06, "RPBE": 0.72}, "end": {"HSE06": -0.56, "HISS": -0.7, "r²SCAN": -0.67, "r²SCAN+rVV10": -0.75, "RPBE": -0.06}}, "agreement_of_the_functionals": {"spread_of_the_barrier": "0.08 eV, or 53% of HSE06's barrier", "all_give_the_reaction_energy_one_sign": true}, "paths": {"HSE06": {"distance_along_it_angstrom": [0.0, 0.79, 1.34, 1.82, 2.76, 2.92, 3.38], "uncorrected_energy_eV": [0.0, 0.15, -0.29, -0.39, -0.61, -0.64, -0.66], "lengths_angstrom": {"Hf10–O220": [2.63, 2.7, 2.73, 2.89, 3.18, 3.2, 3.23], "Hf10–H227": [3.17, 3.43, 3.26, 2.97, 2.16, 2.09, 2.05], "Hf36–H227": [2.14, 1.93, 1.82, 1.82, 1.89, 1.91, 1.91], "Hf40–O207": [2.62, 2.65, 2.64, 2.67, 2.81, 2.83, 2.94], "Si154–H226": [2.51, 1.94, 1.54, 1.51, 1.51, 1.51, 1.5], "H226–H227": [0.79, 1.01, 1.64, 1.96, 2.46, 2.51, 2.49]}}, "r²SCAN": {"distance_along_it_angstrom": [0.0, 0.41, 0.82, 1.45, 2.04, 2.72, 3.34], "uncorrected_energy_eV": [0.0, 0.04, 0.13, -0.34, -0.41, -0.61, -0.7], "lengths_angstrom": {"Hf10–O220": [2.59, 2.62, 2.65, 2.68, 2.91, 3.12, 3.22], "Hf10–H227": [3.18, 3.33, 3.43, 3.23, 2.85, 2.23, 2.05], "Hf36–H227": [2.13, 2.05, 1.92, 1.81, 1.82, 1.88, 1.91], "Si154–H226": [2.51, 2.28, 1.95, 1.52, 1.51, 1.51, 1.51], "H226–H227": [0.79, 0.83, 1.01, 1.72, 2.04, 2.42, 2.52]}}}, "hydrogen's_vibrations_in_r²SCAN": {"moving_atoms_with_all_others_held": ["H226", "H227"], "harmonic_modes_per_cm": {"start": [478, 480, 753, 823, 1362, 3588], "top": ["682i", 613, 1035, 1233, 1731, 1812], "end": [755, 897, 1138, 1151, 1624, 2013], "H₂ in the gas": [4437]}, "zero_point_energy_to_add_eV": {"barrier": {"H": -0.066, "D": -0.047}, "top_over_H₂_in_the_gas": {"H": 0.12, "D": 0.09}, "reverse_barrier": {"H": -0.071, "D": -0.051}, "reaction_energy": {"H": 0.006, "D": 0.004}}}, "rates": {"about": "Estimates as (kT/h) exp(−barrier/kT), with any zero-point term above, and with no entropy or tunnelling. They are for atoms that already lie as at that end, so the supply of a reactant isn't in them. A barrier under 0.15 eV has none, nor has a path with no top between its ends, or an end that is held or that lies over a dip. The isotope ratio is from the harmonic partition functions of the modes above. An error of 0.1 eV is a factor of 18 at 125 °C, and of 6 at 400 °C.", "reverse at 125 °C": {"log10_per_second": {"HSE06": 3.6, "HISS": 2.0, "r²SCAN": 3.3, "r²SCAN+rVV10": 3.6, "RPBE": 4.1}, "spread_in_decades": 2.1, "rate_over_that_with_D_for_every_moving_H": 1.9}, "reverse at 400 °C": {"log10_per_second": {"HSE06": 7.6, "HISS": 6.7, "r²SCAN": 7.5, "r²SCAN+rVV10": 7.6, "RPBE": 7.9}, "spread_in_decades": 1.2, "rate_over_that_with_D_for_every_moving_H": 1.6}}, "electrons_in_HSE06": {"gap of amorphous HfO₂, eV": 5.55, "start": {"iao_charges": {"H226": 0.05, "H227": 0.03, "Si154": 1.18, "Hf36": 1.25}, "localised orbitals over the valence edge of amorphous HfO₂": [{"eV": 1.99, "spin": "both", "filling": 1.0, "largest_shares": {"Si154": 0.36, "Hf36": 0.13, "H226": 0.12, "O162": 0.08}}]}, "top": {"iao_charges": {"H226": 0.03, "H227": -0.1, "Si154": 1.37, "Hf36": 1.19}, "localised orbitals over the valence edge of amorphous HfO₂": [{"eV": 1.89, "spin": "both", "filling": 1.0, "largest_shares": {"H227": 0.25, "Si154": 0.19, "H226": 0.16, "Hf36": 0.12}}]}, "end": {"iao_charges": {"H226": -0.18, "H227": -0.26, "Si154": 1.6, "Hf36": 1.38}, "localised orbitals over the valence edge of amorphous HfO₂": [{"eV": 0.5, "spin": "both", "filling": 1.0, "largest_shares": {"H227": 0.37, "O179": 0.19, "O210": 0.12, "O177": 0.06}}]}}, "ends_in_HSE06": {"start": [{"atom": "H226", "bonds_angstrom": {"H227": 0.789, "Hf36": 2.077}, "bond_angles_degrees": [83.6]}, {"atom": "H227", "bonds_angstrom": {"H226": 0.789}}, {"atom": "Si154", "bonds_angstrom": {"O206": 1.61, "O197": 1.626, "O162": 1.703}, "bond_angles_degrees": [103.3, 105.3, 106.4]}, {"atom": "Hf36", "bonds_angstrom": {"O210": 1.933, "H226": 2.077, "O207": 2.114, "O177": 2.124, "O114": 2.174, "O162": 2.194}}], "end": [{"atom": "H226", "bonds_angstrom": {"Si154": 1.504, "Hf36": 2.23}, "bond_angles_degrees": [99.5]}, {"atom": "H227", "bonds_angstrom": {"Hf36": 1.908, "Hf10": 2.054}, "bond_angles_degrees": [111.7]}, {"atom": "Si154", "bonds_angstrom": {"H226": 1.504, "O206": 1.581, "O197": 1.589, "O162": 1.614}, "bond_angles_degrees": [102.8, 103.7, 110.1, 111.8, 113.3, 114.8]}, {"atom": "Hf36", "bonds_angstrom": {"H227": 1.908, "O210": 1.931, "O177": 2.05, "O207": 2.063, "O114": 2.17, "H226": 2.23, "O162": 2.343}}]}, "near_atoms_in_HSE06_angstrom": {"start": {"H227": [-0.37, 0.03, -0.09], "H226": [0.24, -0.28, 0.3], "Hf36": [1.32, 0.38, -1.35], "O88": [-0.48, 2.03, 1.22], "O179": [-2.31, 0.27, -0.83], "O210": [0.8, -1.36, -2.01], "O207": [1.82, 2.05, -0.15], "O177": [-0.19, 1.46, -2.39], "Si154": [2.71, -0.73, 0.52], "Si136": [1.12, 2.4, 1.28], "O192": [-2.62, -1.29, 1.29], "Si126": [-3.11, -1.01, -0.23], "Hf10": [-2.06, 0.73, -2.69], "O173": [1.59, 1.66, 2.64], "O162": [3.38, -0.25, -0.97], "O161": [-2.74, -2.3, -1.12], "O206": [2.96, -2.31, 0.65], "O110": [1.22, -0.82, 3.55], "O197": [3.7, -0.04, 1.62], "O215": [-1.6, -1.06, -3.61], "O114": [2.36, 1.35, -2.99], "O72": [-4.67, -0.67, -0.36], "Hf25": [0.78, 2.43, -4.02], "Hf40": [3.59, 2.87, -1.89], "Si129": [3.21, -3.82, 1.04], "Si151": [4.33, -0.23, 3.08], "O220": [-1.24, 2.07, -4.8], "Hf24": [5.15, -0.54, -1.91]}, "top, those over 0.1 Å from the start": {"H227": [0.0, 0.0, 0.0], "H226": [0.86, -0.35, 0.39], "O206": [2.86, -2.34, 0.66]}, "end, those over 0.1 Å from the start": {"H227": [-0.61, -0.13, -1.04], "H226": [1.32, -0.56, 0.47], "Hf36": [1.14, 0.46, -1.5], "O88": [-0.58, 1.89, 1.27], "O179": [-2.77, 0.45, -0.59], "O210": [1.14, -1.33, -2.21], "O207": [1.7, 1.82, -0.04], "O177": [-0.21, 1.6, -2.54], "Si154": [2.8, -0.83, 0.49], "Si136": [1.01, 2.27, 1.35], "O192": [-2.77, -1.34, 1.37], "Si126": [-3.34, -0.99, -0.1], "Hf10": [-2.01, 0.57, -2.37], "O173": [1.49, 1.58, 2.72], "O161": [-2.84, -2.15, -1.12], "O206": [2.87, -2.4, 0.63], "O197": [3.56, -0.09, 1.68], "O215": [-1.54, -1.1, -3.53], "O72": [-4.94, -0.81, -0.2], "Hf25": [0.82, 2.48, -4.15], "O220": [-1.11, 2.23, -4.99]}}, "run_times": ["r²SCAN relaxation in our DFT code (225 atoms): 109 s on 16 vCPUs (AMD EPYC).", "r²SCAN single point with a search for lower states in our DFT code, 5 runs (224 to 226 atoms): 203 to 1,397 s each on 16 vCPUs (AMD EPYC, AMD EPYC 9755, Intel Xeon).", "sketches of the reaction's routes from a model of springs: 4 s on 2 vCPUs (AMD EPYC).", "searches for saddles and their ends with a learned potential, and not DFT (226 atoms): 10 s on one shared H100.", "r²SCAN single point in our DFT code, 2 runs (226 atoms): 51 to 125 s each on 16 vCPUs (AMD EPYC 9R45, Intel Xeon).", "r²SCAN relaxation of a reaction's end in our DFT code, 5 runs (224 to 226 atoms): 179 to 301 s each on 16 vCPUs (AMD EPYC 9755, Intel Xeon, Intel Xeon 6975P-C).", "search of the reaction's routes with the learned potential PET-MAD (226 atoms): 925 s on 16 vCPUs (AMD EPYC).", "r²SCAN elastic band in our DFT code (226 atoms): 1,715 s on 16 vCPUs (AMD EPYC 9755).", "HSE06 relaxation in our DFT code (225 atoms): 633 s on 16 vCPUs (AMD EPYC).", "HSE06 single point with a search for lower states in our DFT code (225 atoms): 48 s on one H200.", "HSE06 relaxation of a reaction's end in our DFT code, 3 runs (224 to 226 atoms): 952 to 1,334 s each on 16 vCPUs (AMD EPYC, Intel Xeon).", "HSE06 elastic band in our DFT code (226 atoms): 5,092 s on 32 vCPUs (AMD EPYC).", "HSE06 single point with a search for lower states in our DFT code, 4 runs (224 to 226 atoms): 1,610 to 2,568 s each on 32 vCPUs (AMD EPYC, AMD EPYC 9755).", "HISS single point with a search for lower states in our DFT code, 4 runs (224 to 226 atoms): 2,070 to 2,868 s each on 32 vCPUs (AMD EPYC 9755, Intel Xeon).", "HISS single point with a search for lower states in our DFT code (225 atoms): 75 s on one H200.", "RPBE single point with a search for lower states in our DFT code, 5 runs (224 to 226 atoms): 91 to 311 s each on 16 vCPUs (AMD EPYC, AMD EPYC 9755, AMD EPYC 9R45).", "r²SCAN+rVV10 single point with a search for lower states in our DFT code, 5 runs (224 to 226 atoms): 117 to 558 s each on 16 vCPUs (AMD EPYC, AMD EPYC 9755, Intel Xeon, Intel Xeon 6975P-C).", "r²SCAN displacements of hydrogen in our DFT code, 3 runs (226 atoms): 443 to 646 s each on 16 vCPUs (AMD EPYC, Intel Xeon)."]}